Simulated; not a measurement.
{"formula": "C14H26CoO20S2", "space_group": "P-1", "property": "relaxed structure and formation energy", "method": {"name": "r²SCAN+U+rVV10 (U = 2.3 eV on Co)", "program": "dft", "known_error": "On molecular and organic crystals with hydrogen in our tests, none with a Hubbard U, it put 14 formation energies 0.1 eV per atom below their measured enthalpies, and made volumes 5% too small, on average. Its competing phases and elements may have used any of our builds. Put on one zero, their energies agreed within 0.13 meV per atom in nine of ten, but about one magnetic run in fifty ended in another state."}, "notes": ["DFT took every step of the relaxation. No distortion of lower symmetry was looked for, except any that an order of spins or orbitals brings, so the crystal may be unstable against one.", "The hull is built from a list of measured and predicted phases of these elements, in the same method. Most of those were relaxed by a learned potential and then loosely by DFT, which in a few left the potential's cell as it was.", "The energies of the metals with a U, and of O₂, F₂ and Cl₂, each have a shift that is fitted to measured formation enthalpies.", "The formation energy leaves out zero-point energy, which matters with so much hydrogen.", "An organic compound can lie far above the hull and still keep, since its bonds change only over high barriers.", "The groups are judged by their atoms' distances, and leave out bonds to metals.", "A label such as H1 counts that element's sites, in the structure's order.", "Our list of phases has no other structure of this formula, so none was compared.", "In our tests on oxides, the gap in r²SCAN with a U missed measured ones by 0.5 eV on average, and was about as often too wide as too narrow.", "r²SCAN+U+rVV10 can choose the wrong magnetic order, or give one to a crystal that really has none."], "caution": "Some of these results are doubtful; see the notes after them.", "values": {"formation_energy_eV_per_atom": -0.824, "energy_above_hull_meV_per_atom": 102, "band_gap_eV": 2.81, "gap_is_direct": false, "least_direct_gap_eV": 2.92, "density_g_per_cm3": 1.86, "volume_Å3_per_atom": 9.04, "magnetic_order": "ferromagnetic", "kind_of_order_is_decided_in_this_method": false, "net_moment_μB_per_formula_unit": 3.0, "covalent_groups_of_non_metals_per_formula_unit": {"C7H5O6S": 2, "H2O": 8}, "dimensions_of_bonding": 0, "is_polar": false, "nearest_neighbours_Å": {"H–O": 0.97, "H–C": 1.08, "C–O": 1.24, "C–C": 1.38, "O–S": 1.46, "Co–O": 2.08}, "neighbours": {"Co": "6 O (4 at 2.08 and 2 at 2.11 Å) [CoO₆ octahedron]", "H1, H2, H4 and H8": "1 O at 0.98 to 1.00 Å, facing 1 O at 1.65 to 1.74 Å (O–H···O 150 to 177°)", "H3, H6 and H10": "1 C at 1.08 Å", "H5, H7, H9, H11, H12 and H13": "1 O at 0.97 to 0.98 Å, facing 1 O at 1.76 to 1.87 Å (O–H···O 156 to 174°)", "C1, C2 and C6": "1 H at 1.08 Å and 2 C at 1.38 to 1.40 Å (C–C–C 120°)", "C3": "1 O at 1.33 Å and 2 C at 1.40 and 1.41 Å", "C4": "2 O at 1.24 and 1.31 Å (123° apart) and 1 C at 1.46 Å", "C5": "2 C at 1.38 and 1.40 Å (120° apart) and 1 S at 1.76 Å", "C7": "3 C (1 at 1.39, 1 at 1.41 and 1 at 1.46 Å)", "O1, O2 and O8": "1 S at 1.46 to 1.49 Å", "O3, O4 and O7": "2 H at 0.97 to 0.98 Å (104 to 108° apart) and 1 Co at 2.08 to 2.11 Å", "O5 and O6": "1 H at 0.99 to 1.00 Å and 1 C at 1.31 to 1.33 Å", "O9": "2 H at 0.98 Å (103° apart)", "O10": "1 C at 1.24 Å", "S": "3 O (2 at 1.46 and 1 at 1.49 Å) and 1 C at 1.76 Å"}, "lowest_mixture_of_other_formulas": [{"formula": "H2O", "space_group": "R-3", "share_of_atoms": 0.619, "formation_energy_eV_per_atom": -1.085, "structure_is_from": "the Materials Project"}, {"formula": "C", "share_of_atoms": 0.175}, {"formula": "CO2", "space_group": "Pa-3", "share_of_atoms": 0.095, "formation_energy_eV_per_atom": -1.419, "structure_is_from": "the Materials Project"}, {"formula": "CoCO3", "space_group": "R-3c", "share_of_atoms": 0.079, "formation_energy_eV_per_atom": -1.506, "structure_is_from": "the Materials Project"}, {"formula": "S", "share_of_atoms": 0.032}], "energy_above_that_mixture_meV_per_atom": 102}, "structure": {"cell": {"a": 6.894, "b": 6.958, "c": 13.657, "alpha": 91.68, "beta": 90.24, "gamma": 119.58}, "sites": [["Co", "1a", 0, 0, 0], ["H", "2i", 0.0972, 0.7327, 0.3452], ["H", "2i", 0.1036, 0.1352, 0.818], ["H", "2i", 0.0896, 0.2156, 0.3865], ["H", "2i", 0.1227, 0.9171, 0.8258], ["H", "2i", 0.2041, 0.4431, 0.0734], ["H", "2i", 0.1425, 0.6621, 0.5794], ["H", "2i", 0.1917, 0.4315, 0.9607], ["H", "2i", 0.2919, 0.1716, 0.6186], ["H", "2i", 0.3038, 0.8918, 0.081], ["H", "2i", 0.3361, 0.3276, 0.2437], ["H", "2i", 0.3699, 0.7237, 0.2043], ["H", "2i", 0.4126, 0.1493, 0.0883], ["H", "2i", 0.5412, 0.779, 0.1235], ["C", "2i", 0.258, 0.2438, 0.3932], ["C", "2i", 0.31, 0.6888, 0.5876], ["C", "2i", 0.3356, 0.2206, 0.4846], ["C", "2i", 0.3589, 0.7604, 0.4103], ["C", "2i", 0.3874, 0.6624, 0.6769], ["C", "2i", 0.3958, 0.3041, 0.3135], ["C", "2i", 0.4455, 0.7454, 0.5061], ["O", "2i", 0.0555, 0.3234, 0.7559], ["O", "2i", 0.0641, 0.6742, 0.7675], ["O", "2i", 0.131, 0.3399, 0.0176], ["O", "2i", 0.1486, 0.0533, 0.8613], ["O", "2i", 0.1559, 0.7301, 0.4119], ["O", "2i", 0.2023, 0.1687, 0.561], ["O", "2i", 0.2855, 0.0162, 0.0604], ["O", "2i", 0.3307, 0.6124, 0.8641], ["O", "2i", 0.3804, 0.7096, 0.1335], ["O", "2i", 0.468, 0.7965, 0.3344], ["S", "2i", 0.1986, 0.5657, 0.7734]], "relaxed_in": "r²SCAN+U+rVV10 (U = 2.3 eV on Co)", "before_relaxation": {"source": "a measured one from the Crystallography Open Database", "space_group": "P-1", "cell": {"a": 7.048, "b": 7.149, "c": 13.733, "alpha": 90.73, "beta": 90.55, "gamma": 118.79}, "sites": [["Co", "1a", 0, 0, 0], ["H", "2i", 0.103, 0.721, 0.357], ["H", "2i", 0.113, 0.133, 0.825], ["H", "2i", 0.127, 0.212, 0.392], ["H", "2i", 0.128, 0.948, 0.833], ["H", "2i", 0.168, 0.398, 0.06], ["H", "2i", 0.172, 0.666, 0.58], ["H", "2i", 0.199, 0.422, 0.967], ["H", "2i", 0.279, 0.166, 0.61], ["H", "2i", 0.294, 0.92, 0.074], ["H", "2i", 0.338, 0.311, 0.258], ["H", "2i", 0.363, 0.72, 0.186], ["H", "2i", 0.376, 0.123, 0.077], ["H", "2i", 0.479, 0.755, 0.118], ["C", "2i", 0.2638, 0.2393, 0.397], ["C", "2i", 0.313, 0.6904, 0.5868], ["C", "2i", 0.3443, 0.2193, 0.4876], ["C", "2i", 0.3513, 0.756, 0.4082], ["C", "2i", 0.3933, 0.6677, 0.6755], ["C", "2i", 0.3938, 0.2971, 0.3164], ["C", "2i", 0.4412, 0.7446, 0.5043], ["O", "2i", 0.073, 0.3455, 0.7575], ["O", "2i", 0.0887, 0.6887, 0.7719], ["O", "2i", 0.1287, 0.3324, 0.014], ["O", "2i", 0.1429, 0.055, 0.8614], ["O", "2i", 0.1508, 0.722, 0.4118], ["O", "2i", 0.2126, 0.1671, 0.5644], ["O", "2i", 0.2812, 0.0216, 0.0578], ["O", "2i", 0.3467, 0.616, 0.8627], ["O", "2i", 0.3686, 0.71, 0.1285], ["O", "2i", 0.4534, 0.7921, 0.3327], ["S", "2i", 0.2145, 0.5766, 0.7746]]}}, "measured": ["Measured at an unlisted temperature: a = 7.048 Å, b = 7.149 Å, c = 13.733 Å, α = 90.73°, β = 90.55° and γ = 118.79° (Abdelhak et al., Zeitschrift für Kristallographie - New Crystal Structures 220, 183, 2005; COD 8101741). The relaxed volume is 6.1% smaller. In the measured cell, the relaxed fractional coordinates put every atom but H within 0.17 Å of its measured place, and every H within 0.40 Å. A measured place of H is often rough, above all where it was found with X-rays, which hardly see H and put it too near the atom that it is bonded to."], "notes_on_the_results": {"notes": ["The lowest orders that were compared lie within 1 meV per magnetic atom of each other, so in this method the crystal would order only below about 10 K, if at all, unless other pairs of spins couple more strongly.", "Its volume ends 6% smaller than in the measured structure from which it began. The calculation leaves out thermal and zero-point expansion.", "The strongest bonds, judged by their lengths, form separate CoO₆H₁₂, C₇H₅O₆S and H₂O groups, and the shortest contact between those is H–O at 1.65 Å. That joins two of one kind of part, and not parts of different kinds. Between atoms other than H it is O–O at 2.63 Å.", "Started from a learned potential's guess instead, DFT ends with 2 of the 63 atoms over 0.15 Å from the places that are given, by up to 0.15 Å for H. That is 18 meV lower for all 63 atoms together, though on another k-mesh.", "The formation energy is relative to Co's fitted energy, H₂ molecules, graphite, O₂'s fitted energy and orthorhombic S₈.", "The magnetic order is undecided, since the lowest states are too close to rank with confidence.", "Occupations of the d shells' natural orbitals, out of 1 for each spin, with U = 2.3 eV on Co: Co, majority 1.00 × 5 and minority 1.00, 0.99, 0.10, 0.09, 0.03.", "The electrons with a U may settle in several states, and this is the lowest that a search found in this cell.", "The band gap is indirect, from the zone-boundary point k = (0.5, 0, −0.5) to the zone-boundary point k = (0.5, −0.5, 0.5). Both edges of the gap belong to the minority spin. The least direct gap within one spin lies at the zone-boundary point k = (0.5, −0.5, 0.5). Here k is in the reciprocal axes of the conventional cell."]}, "run_times": {"relaxation_and_ground_state": ["The learned potential PET-OMat, first guess at the structure, which DFT may not use (63 atoms): 30 s on 4 vCPUs (AMD EPYC).", "r²SCAN+U+rVV10 single point, 40 runs: from 6 s (63 atoms, 12 k-points, light settings) to 36 s (126 atoms, 9 k-points, spin-polarised, light settings) on 16 vCPUs, summing to 12 min.", "r²SCAN+U+rVV10 search for the lowest filling of the orbitals, 4 runs (63 atoms, spin-polarised, light settings): from 30 s (6 k-points) to 2.5 min (4 k-points) on 16 vCPUs (AMD EPYC), summing to 4.8 min.", "r²SCAN+U+rVV10 relaxation, 12 runs (spin-polarised): from 25 s (63 atoms, 24 k-points, 2 steps) to 6.6 min (126 atoms, 48 k-points, 2 steps) on 16 vCPUs, summing to 23 min.", "r²SCAN+U+rVV10 single point with band energies, 2 runs (63 atoms, 96 k-points, spin-polarised): 69 s (bands at 88 k-points) and 70 s (bands at 45 k-points) on 16 vCPUs (AMD EPYC).", "Together these used 11 vCPU-hours."]}}